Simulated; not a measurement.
{"formula": "Mg2Au6Sn", "space_group": "C2/m", "property": "Mössbauer parameters", "of": {"nucleus": "119Sn"}, "method": {"name": "r²SCAN", "program": "dft", "known_error": "In our tests its isomer shifts missed 27 measured ones by 0.12 mm/s on average, and its splittings were typically a quarter off, and too large for tin(II)."}, "notes": ["The parameters are for atoms at rest. Velocities are for the γ ray of 23.87 keV. The splitting has the sign of eQVzz, for the excited level's tabulated quadrupole moment Q of −132 mb (Stone, IAEA, INDC(NDS)-0833, 2021).", "The isomer shift is against CaSnO₃ or SnO₂, from the density at the nucleus by a straight line that is fitted to the measured shifts of 27 sites. How well it ranks similar crystals hasn't been tested.", "Spin–orbit coupling is left out, which can move the gradients at and beside Au and Sn. In our tests it moved some heavy elements' by next to nothing, and Bi's in Bi₂Se₃ by over half."], "values": {"sites": {"Sn": {"isomer_shift_mm_per_s": 2.01, "quadrupole_splitting_mm_per_s": -0.55, "Vzz_1e21_V_per_m2": 6.17, "asymmetry": 0.65, "Vzz_axis": "at 50° to its shortest bond (to Au)"}}}, "structure": {"cell": {"a": 9.04, "b": 4.268, "c": 8.721, "beta": 104.54}, "sites": [["Mg", "4i", 0.3144, 0, 0.7568], ["Au", "4i", 0.011, 0, 0.3337], ["Au", "4i", 0.3356, 0, 0.44], ["Au", "4i", 0.3392, 0, 0.1091], ["Sn", "2a", 0, 0, 0]], "relaxed_in": "r²SCAN", "starting_structure": "a calculated one from the Alexandria database"}, "ground_state": {"method": "r²SCAN", "program": "dft", "energy_above_hull_meV_per_atom": 62, "magnetic_order": "none"}, "notes_on_the_results": {"notes": ["By Löwdin's projections, Sn's valence shell holds 1.69 s and 3.36 p electrons, of which the p orbital along the axis of Vzz holds 1.07 electrons, and the two across it 1.15 each on average. These counts move charge from anions to cations, so they compare only between sites with like neighbours, and to about 0.03 electron. In our tests an imbalance of under 0.2 electron followed the gradient poorly. In a few test crystals an s electron was worth about +3.6 mm/s of shift, and a p electron −0.4."]}, "run_times": {"this_property": ["r²SCAN single point with electric field gradients, 2 runs (9 atoms): 20 s (1,296 k-points) and 67 s (2,560 k-points) on 16 vCPUs (Intel Xeon).", "r²SCAN single point (9 atoms, 576 k-points): 28 s on 16 vCPUs (Intel Xeon).", "Together these used 31 vCPU-minutes."]}}